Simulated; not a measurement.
{"formula": "VO2", "space_group": "P4_2/mnm", "property": "surface energy and work function", "of": {"face": "(1 0 0)", "termination": "O, with V at 0.91 Å beneath it as cut"}, "method": {"name": "r²SCAN on a slab", "program": "dft", "known_error": "In our r²SCAN tests on four faces of Fe and Ni, work functions were 0.25 to 1.0 eV too low, and Fe's mean surface energy matched measurement; other magnets' are untested."}, "notes": ["The slab was started in the crystal's magnetic order, and no other was tried at the face.", "The surface stress is rough: in our test on one face of a metal, it went from 0.8 to 1.9 N/m with the mesh and the thickness.", "The moments are sizes, for each element's outermost atoms, however deep those lie. Each is within a sphere whose radius is about 0.4 of its atom's shortest bond, so a change in that bond at the face changes the value by that alone.", "The cut breaks 15.6 V–O (1.93 Å) bonds per nm², for the two new faces together.", "The slab's atoms weren't shaken in DFT, so any distortion that orders the orbitals at the face may have been missed. In our tests with a U on six faces whose ions have a choice of orbitals, shaking lowered two surface energies, by 12 and 23%.", "The slab is bare and stoichiometric. A learned potential (PET-OMat) chose its cut and starting positions, from which r²SCAN relaxed it. A reconstruction may have been missed, and no other thickness was tried.", "The remaining notes are on the crystal's structure and ground state.", "A measured crystal that otherwise matches it is reported with a distortion to a lower symmetry, which the calculated one lacks.", "A real form can lie above another if it is made at high pressure or temperature. DFT can also misrank two forms, as r²SCAN puts rutile above anatase, and hcp Co above bcc.", "Without a U, r²SCAN can turn an insulating oxide or halide with moments into a metal.", "r²SCAN can give a metal moments that are too large, or that the real one lacks, and can choose the wrong order."], "caution": "Some of these results are doubtful; see the notes after them.", "structure": {"cell": {"a": 4.54, "c": 2.83}, "sites": [["V", "2a", 0, 0, 0], ["O", "4f", 0.3002, 0.3002, 0]], "relaxed_in": "r²SCAN", "starting_structure": "a calculated one from the Materials Project", "slab": {"atoms": 18, "thickness_A": 13.6, "surface_cell": {"a": 2.83, "b": 4.54, "gamma": 90.0}}}, "values": {"surface_energy_J_per_m2": 0.68, "work_function_eV": 5.97, "tensile_surface_stress_averaged_over_directions_N_per_m": -0.1, "outer_atoms_move_out_from_slab_middle_A": {"O": 0.06}, "moment_within_spheres_of_topmost_atoms_μB": {"V": 0.48}, "their_moment_within_spheres_in_the_crystal_μB": {"V": 0.89}}, "measured": ["Measured on VO2 (P21/c): work function 4.81 eV."], "ground_state": {"method": "r²SCAN", "program": "dft", "energy_above_hull_meV_per_atom": 14, "magnetic_order": "ferromagnetic"}, "notes_on_the_results": {"notes": ["In r²SCAN+U (U = 1 eV on V) the crystal has a gap of 0.46 eV. Here it's relaxed and cut without the U, since our slabs can't be started from the orbitals that it fills with one. The slab's d or f electrons may still have settled in other orbitals than the crystal's, which isn't checked directly.", "The remaining notes are on the crystal's structure and ground state.", "The crystal lies 14 meV per atom above another structure of this formula, a measured one (COD 1530870) in space group C2/m."]}, "run_times": {"this_property": ["The learned potential PET-OMat, first guess at the structure, which DFT may not use (6 atoms): 11 s on 4 vCPUs (AMD EPYC).", "The learned potential PET-OMat, screening and relaxations of candidate slabs, 3 runs (at most 96 atoms): from 22 s (1 face) to 3.7 min (12 faces) on 16 vCPUs, summing to 4.7 min.", "r²SCAN relaxation in a fixed cell, 3 runs (spin-polarised, cell with vacuum): from 1.7 min (24 atoms, 78 k-points, 7 steps) to 8.4 min (30 atoms, 56 k-points, 13 steps) on 16 vCPUs, summing to 16 min.", "r²SCAN single point, 6 runs (spin-polarised): from 18 s (6 atoms, 3,600 k-points) to 1.8 min (24 atoms, 180 k-points, cell with vacuum) on 16 vCPUs (AMD EPYC), summing to 5.7 min.", "Together these used 7.1 vCPU-hours.", "These runs were for 3 cuts of its faces together."]}}